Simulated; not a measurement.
{"formula": "LaSc4Zn5", "space_group": "P4/mmm", "property": "plasma frequency and Fermi velocity", "method": {"name": "r²SCAN", "program": "The DFT code and BoltzTraP2 26.3.1", "known_error": "In our tests on 28 metals, its plasma frequencies missed the measured ones by 13% in the median and were mostly too high, most of all in the magnets Fe and FeSn, at 1.7 and 2.6 times the measured."}, "notes": ["BoltzTraP2 interpolated the bands from 1740 irreducible k-points. The sums over the Fermi surface are at 300 K, without spin–orbit coupling. The plasma frequency is Drude's, unscreened. All electrons are taken to have one mean free path λ, which isn't calculated. Correlations that make electrons heavier are left out."], "values": {"plasma_frequency_eV": 3.47, "rms_fermi_velocity_1e5_m_per_s": 3.38, "resistivity_times_mean_free_path_1e-16_ohm_m2": 15.3, "lowest_plasma_frequency_eV": 2.03, "highest_plasma_frequency_eV": 4.0, "resistivity_times_mean_free_path_along_best_axis_1e-16_ohm_m2": 11.6, "resistivity_times_mean_free_path_along_worst_axis_1e-16_ohm_m2": 43.0}, "structure": {"cell": {"a": 3.374, "c": 17.436}, "sites": [["La", "1a", 0, 0, 0], ["Sc", "2g", 0, 0, 0.2167], ["Sc", "2g", 0, 0, 0.4054], ["Zn", "1d", 0.5, 0.5, 0.5], ["Zn", "2h", 0.5, 0.5, 0.1277], ["Zn", "2h", 0.5, 0.5, 0.3103]], "relaxed_in": "r²SCAN", "starting_structure": "a calculated one from the Alexandria database"}, "ground_state": {"method": "r²SCAN", "program": "dft", "energy_above_hull_meV_per_atom": 19, "magnetic_order": "none"}, "notes_on_the_results": {"notes": ["The plasma frequency is 4.00 eV in the ab plane and 2.03 along c, with a root mean square of 3.47. On their own k-mesh, these sums have 0.80 states per eV and atom at the Fermi level.", "The resistivity times λ is 11.6 × 10⁻¹⁶ Ω m² in the ab plane and 43.0 along c, with a harmonic mean of 15.3."]}, "run_times": {"this_property": ["r²SCAN single point with band energies (10 atoms, 256 k-points, bands at 56 k-points): 23 s on 4 vCPUs (AMD EPYC).", "r²SCAN single point with band energies, 8 runs (10 atoms, 256 k-points): from 10 s (bands at 126 k-points) to 47 s (bands at 1,740 k-points) on 16 vCPUs (AMD EPYC), summing to 2.4 min.", "BoltzTraP2, band interpolation and Boltzmann transport, 5 runs (10 atoms, 10 bands): from 6 s (275 irreducible k-points) to 26 s (1,740 irreducible k-points) on 4 vCPUs (AMD EPYC), summing to 55 s.", "Together these used 44 vCPU-minutes."]}}